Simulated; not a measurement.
{"formula": "MgAgAu2", "space_group": "Pmmn", "property": "relaxed structure and formation energy", "method": {"name": "r²SCAN", "program": "dft", "known_error": "On alloys and other crystals with few anions or none in our tests, it missed measured formation enthalpies by 0.05 eV per atom and volumes by 1.5% on average. Its competing phases and elements may have used any of our builds. Put on one zero, their energies agreed within 0.13 meV per atom in nine of ten, but about one magnetic run in fifty ended in another state."}, "notes": ["A learned potential took the relaxation's first steps, and DFT finished it. No distortion of lower symmetry was looked for, except any that an order of spins or orbitals brings, so the crystal may be unstable against one.", "The values with spin–orbit coupling rest on a further run, with no atom moved. All the others leave it out.", "The hull is built from a list of measured and predicted phases of these elements, in the same method. Most of those were relaxed by a learned potential and then loosely by DFT, which in a few left the potential's cell as it was.", "In our tests the cohesive energies of 22 transition metals missed by 0.4 eV per atom on average, and a compound carries its elements' errors in proportion.", "The states at the Fermi level are averaged over about 0.1 eV.", "The formation energy is relative to hcp Mg, fcc Ag and fcc Au."], "caution": "Some of these results are doubtful; see the notes after them.", "structure": {"origin_choice": 2, "cell": {"a": 4.752, "b": 5.82, "c": 5.012}, "sites": [["Mg", "2a", 0.25, 0.25, 0.1781], ["Ag", "2b", 0.25, 0.75, 0.1746], ["Au", "4e", 0.25, -0.0006, 0.6794]], "relaxed_in": "r²SCAN", "before_relaxation": {"source": "a calculated one from the Alexandria database", "space_group": "Pmmn", "origin_choice": 2, "cell": {"a": 4.788, "b": 5.935, "c": 5.027}, "sites": [["Mg", "2a", 0.25, 0.25, 0.1802], ["Ag", "2b", 0.25, 0.75, 0.1765], ["Au", "4e", 0.25, 0.0002, 0.6801]]}}, "values": {"formation_energy_eV_per_atom": -0.36, "energy_above_hull_meV_per_atom": 1, "cohesive_energy_eV_per_atom": 3.22, "band_gap_eV": 0.0, "states_at_fermi_level_per_eV_per_atom": 0.24, "unenhanced_sommerfeld_coefficient_mJ_per_K2_per_mol_of_atoms": 0.57, "density_g_per_cm3": 12.61, "volume_Å3_per_atom": 17.32, "magnetic_order": "none", "formation_energy_with_spin_orbit_eV_per_atom": -0.365, "band_gap_with_spin_orbit_eV": 0.0, "states_at_fermi_level_with_spin_orbit_per_eV_per_atom": 0.25, "dimensions_of_bonding": 3, "is_polar": false, "nearest_neighbours_Å": {"Ag–Au": 2.87, "Mg–Au": 2.87}, "neighbours": {"Mg": "8 Au (4 at 2.87, 2 at 2.89 and 2 at 2.91 Å) and 4 Ag (2 at 2.91 and 2 at 2.96 Å) [anticuboctahedron]", "Ag": "8 Au (2 at 2.87, 4 at 2.88 and 2 at 2.92 Å) and 4 Mg (2 at 2.91 and 2 at 2.96 Å) [anticuboctahedron]", "Au": "4 Mg (2 at 2.87, 1 at 2.89 and 1 at 2.91 Å), 4 Ag (1 at 2.87, 2 at 2.88 and 1 at 2.92 Å) and 4 Au (1 at 2.90, 1 at 2.92 and 2 at 2.98 Å) [anticuboctahedron]"}, "lowest_mixture_of_other_formulas": [{"formula": "Mg2Au3", "space_group": "I4/mmm", "share_of_atoms": 0.556, "formation_energy_eV_per_atom": -0.533, "structure_is_from": "Alexandria"}, {"formula": "Ag3Au", "space_group": "Pm-3m", "share_of_atoms": 0.333, "formation_energy_eV_per_atom": -0.059, "structure_is_from": "the Materials Project"}, {"formula": "MgAu3", "space_group": "Cmcm", "share_of_atoms": 0.111, "formation_energy_eV_per_atom": -0.408, "structure_is_from": "the Materials Project"}], "energy_above_that_mixture_meV_per_atom": 1}, "notes_on_the_results": {"notes": ["Learned potentials relaxed some other structures of this formula and put them higher, and DFT didn't calculate them, so one may still be lower. The nearest is in space group Fm-3m, and is estimated to lie about 15 meV per atom higher.", "The relaxed crystal is itself among the listed phases, one from Alexandria.", "No lower state came from starting with parallel spins."]}, "run_times": {"relaxation_and_ground_state": ["The learned potential PET-MAD, first guess at the structure, which DFT may not use (8 atoms): 9 s on 4 vCPUs (AMD EPYC).", "r²SCAN single point, 5 runs (8 atoms): from 10 s (240 k-points, light settings) to 19 s (588 k-points) on 4 vCPUs (AMD EPYC), summing to 70 s.", "r²SCAN relaxation, 2 runs (8 atoms): 13 s (256 k-points, 7 steps) and 19 s (588 k-points, 6 steps) on 16 vCPUs (AMD EPYC).", "r²SCAN single point with band energies (8 atoms, 336 k-points, bands at 270 k-points): 8 s on 16 vCPUs (AMD EPYC).", "r²SCAN single point with density of states (8 atoms, 180 k-points, 1,440-point k-mesh for the density of states): 10 s on 16 vCPUs (AMD EPYC).", "r²SCAN+SOC single point with density of states (8 atoms, 180 k-points, 1,440-point k-mesh for the density of states): 32 s on 16 vCPUs (AMD EPYC).", "Together these used 27 vCPU-minutes."]}}